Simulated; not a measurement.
{"formula": "Bi4MnS7", "space_group": "C2/m", "property": "lattice thermal conductivity", "of": {"temperature_K": 300}, "method": {"name": "the phonons' Boltzmann equation with three-phonon, four-phonon and isotope scattering but none by spins, and wave-like tunnelling between branches, on forces from r²SCAN", "program": "The DFT code, phono3py 4.13 and FourPhonon 1.3, with our own scripts for the force constants", "known_error": "In our tests near 300 K, some in PBEsol, crystals that were too anharmonic for this method or had imaginary modes came out at 0.3 to 4 times the measured value."}, "notes": ["An element's sites are numbered in the order in which the structure lists them.", "Wavevectors q are in the reciprocal axes of the conventional cell.", "The vibrations are calculated without spin–orbit coupling, which can shift them with such heavy atoms.", "The remaining notes are on the crystal's structure and ground state.", "A non-collinear magnetic order, of which none was calculated, may be lower.", "The ground state's two gaps alone don't show whether spin–orbit coupling has inverted the bands.", "Without spin–orbit coupling, the gap in r²SCAN of a compound of Pb, Bi or Po can be far wider than the real one, as it is in PbTe and Bi₂Te₃.", "With spin–orbit coupling a gap in r²SCAN is usually too narrow, unless the bands are inverted, so it needn't be nearer the real one than the gap without.", "r²SCAN can choose the wrong magnetic order, or give one to a crystal that really has none."], "caution": "Some of these results are doubtful; see the notes after them.", "structure": {"cell": {"a": 12.923, "b": 3.978, "c": 11.99, "beta": 104.75}, "sites": [["Bi", "4i", 0.1204, 0, 0.4257], ["Bi", "4i", 0.3198, 0, 0.1595], ["Mn", "2a", 0, 0, 0], ["S", "2d", 0, 0.5, 0.5], ["S", "4i", 0.0317, 0, 0.8051], ["S", "4i", 0.2566, 0, 0.6403], ["S", "4i", 0.3516, 0, 0.9524]], "relaxed_in": "r²SCAN", "starting_structure": "a measured one from the Crystallography Open Database"}, "values": {"conductivity_W_per_m_K": null}, "ground_state": {"method": "r²SCAN", "program": "dft", "energy_above_hull_meV_per_atom": 7, "magnetic_order": "antiferromagnetic"}, "notes_on_the_results": {"notes": ["The conductivity isn't settled, since at 300 K the calculated widths of its phonons are on average 14.5% of their frequencies, and we trust this perturbation theory only up to 8%. The fitted force constants give no imaginary phonon.", "The solution itself came to 0.75 W/(m K), as a mean over directions. That and the figures below may be far off, and count as no values. In our tests, crystals that were too anharmonic mostly came out at 0.4 to 0.9 times their measured conductivities, but CuI at 4 times. The force constants were fitted to the forces in 58 randomly displaced supercells, with Born charges found by perturbation theory with PBEsol+U, on the crystal as relaxed in that, with a U of 3.9 eV on Mn.", "By direction, the solution came to 0.68 W/(m K) along a, 1.05 along b and 0.52 along c.", "The forces are those of the antiferromagnetic state that was calculated, at 0 K. Its spins then have less symmetry than the crystal, so the fit averages the force constants over their domains, and misses the harmonic forces by 0.4%. Heat that the spins carry is left out, and so is their scattering of phonons. That scattering would lower the lattice's part, above all where the spins are disordered. In our test at 300 K, MnF₂, MnO and MnTe, and NiO and Fe₂O₃ with a U, came out at 0.7 to 1.4 times their measured conductivities, but Cr₂O₃ at 3.4 times.", "The heat capacity is 1.58 MJ/(m³ K). In displacements as large as classical thermal motion's, the cubic forces are 20% of the harmonic ones. The strongest bonds set that figure, which says little of a loosely held atom. Over all the modes, most of which carry little heat, the phonons' widths are on average 14.5% of their frequencies. Four-phonon collisions make 24% of the scattering of those that carry the heat.", "Half of the heat is carried by phonons below 32 cm⁻¹, and nine tenths below 187, in a spectrum that reaches 304. Half is carried by free paths of over 4.1 nm, in modes that hold 1.4% of the heat capacity. Half is carried by phonons that are faster than 1.5 km/s, and half by those that live longer than 3.1 ps. These medians follow whichever modes still carry the heat, so more scattering can raise them. Those figures are of the mean over directions. In the worst one, half of the heat is carried by modes that hold 0.09% of the heat capacity, and the carriers' velocities have a median component that way of 1.2 km/s, and their lifetimes a median of 13 ps. In the best, those are 2.3%, 1.3 km/s and 2.0 ps.", "By frequency, in steps of 25 cm⁻¹ from zero, the shares of the heat are 41, 27, 6, 4, 3, 5, 3, 3, 3 and 2%, with 3% above 250. By branch, counted from the lowest at each wavevector, the first 6 carry 19, 16, 17, 6, 5 and 5%, and the other 30 together 32%.", "These are the 8 modes with the largest shares of the heat on this mesh of 750 wavevectors, each with its number of equivalent wavevectors, its frequency, speed and lifetime, and their joint share: branch 3 at q = (0, 0, 1/5), ×2, 17 cm⁻¹, 2.6 km/s, 28 ps, 3.4%; branch 3 at q = (1/5, 0, 0), ×2, 17 cm⁻¹, 3.1 km/s, 18 ps, 2.9%; branch 3 at q = (1/5, 0, −1/5), ×2, 21 cm⁻¹, 2.8 km/s, 21 ps, 2.9%; branch 2 at q = (0, 0, 1/5), ×2, 11 cm⁻¹, 1.9 km/s, 44 ps, 2.7%; branch 2 at q = (1/5, 1/15, 0), ×4, 15 cm⁻¹, 1.8 km/s, 27 ps, 2.6%; branch 1 at q = (1/5, 1/15, 0), ×4, 12 cm⁻¹, 1.6 km/s, 30 ps, 2.3%; branch 1 at q = (1/5, 0, 0), ×2, 10 cm⁻¹, 1.7 km/s, 40 ps, 1.9%; branch 1 at q = (0, 1/15, 0), ×2, 8 cm⁻¹, 1.4 km/s, 48 ps, 1.7%. The modes nearest Γ also stand for the longer waves that the mesh misses, so their shares, and those of the lowest frequencies, depend on the mesh. The four-phonon rates are sampled at random, so the lifetime and share of a mode that is scattered mostly that way can be far off.", "It would be 20% higher without four-phonon scattering, the same with one isotope of each element, and 1% lower by relaxation times, which treat every collision as resisting the flow. Tunnelling between modes gives 46% of it, or 0.34 W/(m K), which is left out of the shares of the heat above. Our own correction for the longest sound waves, which phono3py's mesh samples poorly, gives 7% of the conductivity. In grains of 100 nm, whose walls scatter every phonon, it is 0.69 W/(m K), or 92% as much. Of the heat in those grains, tunnelling aside, half is carried below 37 cm⁻¹ and nine tenths below 195, and the lowest three branches carry 44%. With the bulk crystal's tunnelling, the conductivity within such a grain is 0.61 W/(m K) along a, 1.00 along b and 0.46 along c. Tunnelling isn't calculated again for the mean values without four-phonon scattering, with one isotope of each element and in grains, but is held at 0.34 W/(m K).", "By the fitted force constants, the lowest optical mode at Γ is 21 cm⁻¹, moving the atoms mostly along b, with 81% of its kinetic energy on Bi (42% on Bi1 and 39% on Bi2) and 14% on S; and the lowest mode of the waves that double the cell, at q = (0, 0, 1/2), is 13 cm⁻¹, moving the atoms mostly along b, with 76% of its kinetic energy on Bi (76% on Bi2), 14% on S and 10% on Mn. Under 40 cm⁻¹ the fit can be off by tens of cm⁻¹, and can hide a weak instability.", "At 300 K its phonons are strongly damped. Heat then also shifts their frequencies, which is left out, and can change the value by a third or more.", "A separate calculation of its harmonic spectrum, by frozen waves, found no imaginary mode at its own wavevectors."]}, "run_times": {"this_property": ["Drawing of randomly displaced supercells: 2 s on 4 vCPUs (AMD EPYC).", "r²SCAN single point, 62 runs (spin-polarised): from 23 s (72 atoms, 3 k-points) to 1.8 min (120 atoms, 6 k-points) on 16 vCPUs (AMD EPYC), summing to 59 min.", "PBEsol+U single point, 2 runs (24 atoms, spin-polarised): 8 s (18 k-points) and 19 s (80 k-points) on 16 vCPUs (AMD EPYC).", "PBEsol+U relaxation (24 atoms, 18 k-points, spin-polarised, 7 steps): 17 s on 16 vCPUs (AMD EPYC).", "PBEsol+U single point with band energies, 3 runs (24 atoms, 80 k-points, spin-polarised): from 30 s (bands at 44 k-points) to 60 s (bands at 93 k-points) on 16 vCPUs (AMD EPYC), summing to 2.2 min.", "PBEsol+U DFPT permittivity and Born charges with their ground state (24 atoms, 48 k-points, 480-point k-mesh for the field's response in a reduced basis, spin-polarised): 37 min on 32 vCPUs (Intel Xeon).", "phono3py and FourPhonon, phonon Boltzmann transport with three-phonon scattering and randomly sampled four-phonon processes, after a fit of force constants to given forces (12 atoms, 750 three-phonon q-points): 8.1 min on 16 vCPUs (Intel Xeon).", "Together these used 38 vCPU-hours."]}}